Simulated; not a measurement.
{"material": "amorphous Si₈₈N₁₂ at 2.424 g/cm³", "nominal_atomic_percent": {"N": 12.0, "Si": 88.0}, "how_its_cells_were_made": "Learned potentials (NEPs) cooled 6 melts of about 100 atoms (starting temperature 2500 to 3200 K) at 20 to 330 K/ps, at the stated density. Of several coolings of each, the amorphous one of lowest energy was annealed by the learned potential PET-MAD. The amorphous ones were 5 from NEP89 and 1 from the NEP fitted to PBEsol. VASP, in r²SCAN+rVV10 without spin, then relaxed each glass's atoms at 0 K. Springs hindered gas molecules from forming while it was hot. The density is an input. So fast a quench leaves far more dangling bonds than a real film has, and the composition may really crystallise or unmix.", "cell": "Number 4 of 6. One cell's values scatter about the glass's.", "atoms_in_the_cell": {"N": 12, "Si": 88}, "structure": {"method": "A learned potential's quench, last relaxed in r²SCAN+rVV10 by our DFT code.", "cubic_cell_side_angstrom": 12.183, "positions_angstrom": {"N": [[2.98, 6.88, 8.53], [1.31, 6.04, 10.73], [0.41, 7.86, 8.73], [3.54, 1.48, 11.71], [0.91, 8.97, 11.26], [5.22, 5.59, 10.19], [2.91, 8.89, 6.27], [2.34, 9.75, 8.93], [0.05, 7.11, 1.07], [8.11, 2.91, 2.99], [10.07, 1.7, 4.74], [11.38, 9.88, 1.04]], "Si": [[7.46, 11.51, 9.0], [1.65, 2.85, 9.4], [9.82, 2.65, 3.27], [8.8, 5.46, 10.42], [8.65, 1.82, 11.56], [6.0, 0.53, 1.93], [4.36, 5.74, 8.66], [7.18, 2.78, 4.49], [10.15, 0.04, 11.16], [2.96, 5.98, 4.88], [5.06, 1.94, 8.39], [10.68, 1.02, 8.06], [10.17, 3.62, 10.97], [3.86, 9.29, 1.18], [8.13, 8.78, 11.22], [0.29, 1.72, 1.16], [0.69, 10.3, 0.26], [1.65, 7.86, 5.53], [1.8, 1.96, 2.9], [0.72, 9.14, 3.76], [12.01, 3.85, 0.35], [5.56, 8.55, 8.28], [8.31, 7.49, 4.26], [2.58, 5.61, 2.56], [10.33, 2.49, 6.24], [8.56, 6.74, 0.2], [4.79, 0.64, 3.93], [8.31, 3.86, 6.26], [1.33, 6.41, 9.03], [3.25, 8.58, 7.98], [10.81, 9.76, 6.6], [11.51, 2.92, 9.15], [3.9, 0.03, 7.41], [9.3, 7.84, 2.2], [5.17, 6.85, 5.29], [4.41, 9.12, 5.29], [6.87, 10.1, 7.21], [8.33, 1.14, 7.87], [8.48, 7.0, 8.6], [7.46, 2.27, 1.47], [8.61, 9.36, 5.76], [10.56, 0.12, 4.15], [11.02, 4.74, 3.78], [8.24, 9.68, 1.22], [2.08, 10.25, 2.2], [0.77, 9.34, 9.55], [5.9, 8.77, 10.58], [10.56, 0.85, 2.01], [4.98, 0.47, 12.01], [12.02, 4.85, 7.86], [5.09, 6.75, 11.52], [1.69, 4.35, 11.22], [6.65, 4.5, 10.24], [6.91, 10.74, 2.71], [10.06, 11.02, 0.94], [3.27, 11.14, 9.44], [6.06, 3.74, 0.21], [8.48, 11.2, 4.37], [6.52, 1.09, 10.31], [0.22, 5.56, 1.95], [12.17, 10.95, 5.17], [6.24, 6.46, 7.41], [12.08, 3.94, 5.72], [7.43, 0.68, 5.64], [10.29, 6.28, 7.23], [4.53, 10.46, 11.39], [5.24, 9.13, 3.02], [2.35, 0.92, 10.49], [6.5, 5.96, 1.05], [11.48, 8.42, 1.99], [3.24, 3.76, 5.75], [1.46, 2.35, 5.18], [6.25, 7.01, 3.23], [2.65, 12.08, 3.57], [11.14, 10.79, 8.63], [0.36, 0.24, 11.52], [4.85, 2.96, 4.24], [9.37, 5.68, 5.2], [9.27, 10.43, 9.95], [7.06, 3.15, 8.18], [1.2, 7.36, 11.93], [11.98, 7.85, 7.07], [3.46, 3.64, 8.11], [3.48, 3.46, 2.35], [3.71, 3.19, 0.06], [5.36, 11.36, 5.82], [3.25, 7.09, 0.76], [1.88, 0.11, 5.85]]}}, "density": {"method": "It's an input.", "g_per_cm3": 2.42}, "pressure": {"method": "The static pressure at that density, in r²SCAN+rVV10 by our DFT code.", "known_error": "It was within 1.5 GPa of VASP's in 19 films. It depends on the quench, and isn't a prediction of a deposited film's stress.", "gpa": -0.1}, "thermal_conductivity": {"method": "Calculated by the harmonic theory of Allen and Feldman, in r²SCAN+rVV10 without spin, by our plane-wave PAW DFT code. That relaxed the cell's atoms again at its volume, to 0.003 eV/Å, and found its force constants by perturbation theory, at 500 eV and the k-point (¼, ¼, ¼). They were interpolated to 4×4×4 wavevectors. The long-ranged forces of the Born charges are left out in this cell, where the filled and empty levels at that k-point, which may be a defect's, lie within 0.5 eV, and the levels there are smeared by 0.05 eV. A mode's diffusivity sums its couplings to the others by the heat flux, and we gave that sum's delta function a Gaussian's standard deviation of 1.2 meV, which is four spacings of the lower half of the modes. The modes have Bose–Einstein statistics, and the structure is frozen at every temperature. Anharmonicity, the long free paths of sound waves, any electrons' heat and a film's interfaces are left out.", "known_error": "It failed its check, and can read far too low. For 17 films of silicon nitride, silicon and carbon at room temperature, it gave a median 0.7 of the measured value, and 0.4 to 1.0 for eight in ten. It told them apart no better than one constant does. Hydrogenated silicon came out at a third of the measured value, and a bulk diamond-like carbon at under a tenth. Three carbon films read 0.8 to 1.5 at room temperature, and 0.4 to 0.9 at 100 K.", "cautions": ["Some of these results are doubtful; see the notes after them."], "at_300_k_w_per_m_k": 0.776, "along_x_y_and_z_at_300_k_w_per_m_k": [0.716, 0.77, 0.842], "by_temperature_w_per_m_k": {"100 K": 0.453, "150 K": 0.604, "200 K": 0.691, "250 K": 0.743, "300 K": 0.776, "400 K": 0.812, "500 K": 0.83, "600 K": 0.841}, "notes_on_the_results": {"cautions": ["In this cell, halving or doubling the Gaussian changes the value at 300 K by 11%.", "In this cell, halving or doubling the Gaussian changes the value at 100 K by 18%."]}}, "run_times": ["r²SCAN+rVV10 relaxation, perturbation theory and Allen–Feldman sums in our DFT code (100 atoms): 725 s on 16 vCPUs (AMD EPYC)."]}